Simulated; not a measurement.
{"formula": "Sr2PdIn6", "space_group": "P-3m1", "property": "Bader charges", "method": {"name": "r²SCAN, with Bader's analysis of the density", "program": "our DFT code", "known_error": "In our tests on over 100 crystals, our DFT code's and VASP's mean charges of an element differed by 0.01 e in the median, and by about 0.3 e at most, in perchlorates, where our DFT code's match a calculation with all the electrons."}, "notes": ["A Bader charge is not an oxidation state: in a salt it's usually smaller, and in an alloy it also counts how the atoms share the space.", "Our own script averages the atoms' charges, and gives any maximum of the density on a bond between two like atoms of a non-metal or metalloid to those atoms.", "Electrons between the atoms, as in an electride, count as an atom's unless the density has a maximum there."], "values": {"mean_charges_e": {"Sr": 1.33, "Pd": -0.87, "In": -0.3}, "mean_basin_volumes_Å3": {"Sr": 20.5, "Pd": 24.7, "In": 28.5}}, "structure": {"cell": {"a": 6.56, "c": 6.358}, "sites": [["Sr", "2d", "1/3", "2/3", 0.155], ["Pd", "1a", 0, 0, 0], ["In", "6i", 0.1711, 0.8289, 0.6861]], "relaxed_in": "r²SCAN", "starting_structure": "a calculated one from the Alexandria database"}, "ground_state": {"method": "r²SCAN", "program": "our DFT code", "energy_above_hull_meV_per_atom": 77, "magnetic_order": "none"}, "run_times": {"this_property": ["Our DFT code, r²SCAN single point with Bader charges (9 atoms, 486 k-points): 16 s on 4 vCPUs (AMD EPYC)."]}}